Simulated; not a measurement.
{"formula": "ZnS", "space_group": "R3m", "property": "orbital make-up of the electronic states", "method": {"name": "r²SCAN, with Löwdin's projections of the states", "program": "our DFT code", "known_error": "In our tests on 61 crystals, our DFT code and VASP agreed within 0.05 eV on a centre and 1 point on a share nine times in ten, but another choice of orbitals often changes a share by 10 to 60% of itself, and typically moves a centre by 0.1 eV, or by 0.3 for an early metal's d and 0.7 for a metal's p."}, "notes": ["Our DFT code projects the states on free atoms' orbitals, made orthogonal by Löwdin's method, and our own script averages over energy, so counts and shares are approximate.", "A shell's centre is the mean energy of the middle 80% of its filled states, over all its element's atoms, and its marks are the means around their 10% and 90% points. Its count includes its share of the bonds, so a formally empty shell has one too.", "In our tests against measurement (in arXiv:1505.05245 and arXiv:2007.11150), r²SCAN put the d states of Zn and Cd 1.6 to 3.2 eV too high.", "Energies are from the valence-band top, and states are counted down to −17 eV. A shell may have gaps between its marks, so its centre is a mean and needn't be a level. Weight in a distant band can pull a mark far out, and the centre too.", "The shares of the highest filled and the lowest empty state are means over any states that are degenerate with them. Those within 0.3 eV can differ, since a flatter band nearby can outweigh that state.", "The remaining notes are on the crystal's structure and ground state.", "The gap in r²SCAN is typically 20 to 30% too narrow, by our tests."], "caution": "Some of these results are doubtful; see the notes after them.", "structure": {"cell": {"a": 3.81, "c": 168.079}, "sites": [["Zn", "3a", 0, 0, 0], ["Zn", "3a", 0, 0, 0.0371], ["Zn", "3a", 0, 0, 0.0926], ["Zn", "3a", 0, 0, 0.1297], ["Zn", "3a", 0, 0, 0.1852], ["Zn", "3a", 0, 0, 0.2408], ["Zn", "3a", 0, 0, 0.2963], ["Zn", "3a", 0, 0, 0.3519], ["Zn", "3a", 0, 0, 0.4074], ["Zn", "3a", 0, 0, 0.4815], ["Zn", "3a", 0, 0, 0.5371], ["Zn", "3a", 0, 0, 0.5926], ["Zn", "3a", 0, 0, 0.6482], ["Zn", "3a", 0, 0, 0.7223], ["Zn", "3a", 0, 0, 0.7778], ["Zn", "3a", 0, 0, 0.8334], ["Zn", "3a", 0, 0, 0.8889], ["Zn", "3a", 0, 0, 0.9445], ["S", "3a", 0, 0, 0.0139], ["S", "3a", 0, 0, 0.051], ["S", "3a", 0, 0, 0.1065], ["S", "3a", 0, 0, 0.1436], ["S", "3a", 0, 0, 0.1991], ["S", "3a", 0, 0, 0.2547], ["S", "3a", 0, 0, 0.3102], ["S", "3a", 0, 0, 0.3658], ["S", "3a", 0, 0, 0.4213], ["S", "3a", 0, 0, 0.4954], ["S", "3a", 0, 0, 0.551], ["S", "3a", 0, 0, 0.6065], ["S", "3a", 0, 0, 0.662], ["S", "3a", 0, 0, 0.7361], ["S", "3a", 0, 0, 0.7917], ["S", "3a", 0, 0, 0.8473], ["S", "3a", 0, 0, 0.9028], ["S", "3a", 0, 0, 0.9584]], "relaxed_in": "r²SCAN", "starting_structure": "a calculated one from the Materials Project"}, "values": {"filled_shells": {"Zn 3d": {"electrons_per_atom": 10.0, "centre_eV": -6.13, "lower_mark_eV": -6.5, "upper_mark_eV": -5.2}, "S 3p": {"electrons_per_atom": 5.2, "centre_eV": -2.62, "lower_mark_eV": -5.8, "upper_mark_eV": -0.8}}, "shares_within_0.3_eV_of_the_valence_band_top_percent": {"S 3p": 88, "Zn 3d": 10, "the rest": 2}, "shares_within_0.3_eV_of_the_conduction_band_bottom_percent": {"S 3p": 5, "the rest": 95}, "shares_of_the_highest_filled_state_percent": {"S 3p": 89, "Zn 3d": 10, "the rest": 1}, "shares_of_the_lowest_empty_state_percent": {"the rest": 100}}, "ground_state": {"method": "r²SCAN", "program": "our DFT code", "energy_above_hull_meV_per_atom": 0, "magnetic_order": "none"}, "notes_on_the_results": {"notes": ["The rest of the states lies in shells that aren't named, such as most elements' outer s, or in no orbital, as between the atoms. At the conduction-band bottom it is so large that the named shells are a poor description. Most metals' empty p shells aren't projected on, so their neighbours' counts and shares take in part of that weight."]}, "run_times": {"this_property": ["Our DFT code, r²SCAN single point with density of states (36 atoms, 8×8×8 k-mesh, 17×17×17 k-mesh for the density of states): 12 min on 16 vCPUs (AMD EPYC)."]}}